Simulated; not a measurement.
{"formula": "Fe2AlSi", "space_group": "Pm-3m", "property": "magnetic ground state among collinear orders", "method": {"name": "r²SCAN", "program": "dft", "known_error": "On metals of V to Ni other than oxides and halides in our tests, it told rightly whether a magnet has a net moment or is an antiferromagnet in 82 of 96, made strong magnets' net moments 14% too large on average, and gave moments to 13 of 22 that have no magnetic order. Its competing phases and elements may have used one too. Put on one zero, their energies agreed within 0.13 meV per atom in nine of ten, but about one magnetic run in fifty ended in another state."}, "notes": ["The moments are spins alone, and a site's is that within a sphere whose radius is about 0.4 of its atom's shortest bond.", "Moments that are too large can reverse the polarisation's sign, as they do in iron.", "r²SCAN puts the magnetic metals Cr, Fe and Co too low in energy beside many of their compounds, so one that has been made can seem unstable, most of all where that element is among its competing phases.", "In our tests r²SCAN made most magnetic metals' net moments too large, a few by over half. A weak moment can be several times too large, and even a large one may not be real."], "caution": "Some of these results are doubtful; see the notes after them.", "values": {"magnetic_order": "ferromagnetic", "kind_of_order_is_decided_in_this_method": false, "net_moment_μB_per_formula_unit": 0.37, "magnetisation_T": 0.1, "site_moments_μB": {"Fe": 0.21}, "spin_polarisation_at_fermi_level_percent": -59, "list_of_orders": [{"order": "parallel spins", "energy_meV_per_magnetic_atom": 0}, {"order": "spins opposed in 1/3 of the Fe–Fe pairs at 2.87 Å", "energy_meV_per_magnetic_atom": 2.9}, {"order": "no moments", "energy_meV_per_magnetic_atom": 4.0}]}, "structure": {"cell": {"a": 5.561}, "sites": [["Fe", "8g", 0.2579, 0.2579, 0.2579], ["Al", "1a", 0, 0, 0], ["Al", "3d", 0.5, 0, 0], ["Si", "1b", 0.5, 0.5, 0.5], ["Si", "3c", 0, 0.5, 0.5]], "relaxed_in": "r²SCAN", "starting_structure": "a calculated one from the Open Quantum Materials Database"}, "ground_state": {"method": "r²SCAN", "program": "dft", "energy_above_hull_meV_per_atom": 29}, "notes_on_the_results": {"notes": ["By their coarse meshes of k-points, the list's energies can be several meV off.", "The polarisation is averaged over about 0.1 eV, and is negative since it favours the minority spin.", "The magnetic order is undecided, since the lowest states are too close to rank with confidence. One of them has no moments, and the values are for another. DFT often gives a metal weak moments that the real one lacks, so this one's may not be real.", "This is the lowest state found from 36 collinear starts. The list's distances and energies, per Fe, are from rougher runs with fewer k-points, on the structure relaxed from parallel spins. With the two compared states relaxed and with the full k-points, the best other state lies 3.5 meV per Fe higher."]}}